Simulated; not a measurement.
{"formula": "MgCrV(PO4)2F2", "space_group": "P-1", "property": "orbital make-up of the electronic states", "method": {"name": "r²SCAN+U (U = 1 eV on Cr and 1 eV on V), with Löwdin's projections of the states", "program": "our DFT code", "known_error": "In our tests on eleven compounds of Cr to Ni, VASP's U, which acts on other orbitals than our DFT code's, gave the d states 1 to 9 points more of the valence edge, in one made the lowest empty state another band's, and moved the d states' centre up by up to 0.4 eV and the anion's p down by up to 0.6 in the five where those were compared, while another choice of orbitals often changes a share by 10 to 60% of itself."}, "notes": ["Our DFT code projects the states on free atoms' orbitals, made orthogonal by Löwdin's method, and our own script averages over energy, so counts and shares are approximate.", "A shell's centre is the mean energy of the middle 80% of its filled states, over all its element's atoms, and its marks are the means around their 10% and 90% points. Its count includes its share of the bonds, so a formally empty shell has one too.", "What a shell has below the lowest energy that is counted, as in the 2s bands of N, O and F, is left out, so its count can be short.", "Energies are from the valence-band top, and states are counted down to −12 eV. A shell may have gaps between its marks, so its centre is a mean and needn't be a level. Weight in a distant band can pull a mark far out, and the centre too.", "The U lowers the filled states of the shell that it acts on and raises the empty ones, so these figures depend on its size.", "The shares of the highest filled and the lowest empty state are means over any states that are degenerate with them. Those within 0.3 eV can differ, since a flatter band nearby can outweigh that state.", "The rest of the states lies in shells that aren't named, such as most elements' outer s, or in no orbital, as between the atoms. Most metals' empty p shells aren't projected on, so their neighbours' counts and shares take in part of that weight.", "The remaining notes are on the crystal's structure and ground state.", "In our tests on oxides, the gap in r²SCAN with a U missed measured ones by 0.5 eV on average, and was about as often too wide as too narrow.", "r²SCAN+U can choose the wrong magnetic order, or give one to a crystal that really has none."], "caution": "The crystal's structure or ground state is in some doubt; see the notes after the results.", "structure": {"cell": {"a": 5.087, "b": 5.384, "c": 7.277, "alpha": 110.87, "beta": 108.65, "gamma": 91.8}, "sites": [["Mg", "1a", 0, 0, 0], ["Cr", "1c", 0, 0.5, 0], ["V", "1f", 0.5, 0, 0.5], ["P", "2i", 0.3834, 0.6038, 0.7453], ["O", "2i", 0.1791, 0.6812, 0.8688], ["O", "2i", 0.3095, 0.3103, 0.0897], ["O", "2i", 0.3231, 0.3014, 0.6261], ["O", "2i", 0.3466, 0.769, 0.6112], ["F", "2i", 0.1443, 0.8538, 0.2311]], "relaxed_in": "r²SCAN+U (U = 1 eV on Cr and 1 eV on V)", "starting_structure": "a calculated one from the Materials Project"}, "values": {"filled_shells": {"Cr 3d": {"electrons_per_atom": 4.0, "centre_eV": -3.59, "lower_mark_eV": -7.4, "upper_mark_eV": -1.5}, "V 3d": {"electrons_per_atom": 3.0, "centre_eV": -2.2, "lower_mark_eV": -6.9, "upper_mark_eV": -0.1}, "P 3p": {"electrons_per_atom": 1.0, "centre_eV": -6.51, "lower_mark_eV": -7.9, "upper_mark_eV": -3.5}, "O 2p": {"electrons_per_atom": 5.1, "centre_eV": -4.32, "lower_mark_eV": -7.9, "upper_mark_eV": -1.9}, "F 2p": {"electrons_per_atom": 5.7, "centre_eV": -5.95, "lower_mark_eV": -7.2, "upper_mark_eV": -4.2}}, "shares_within_0.3_eV_of_the_valence_band_top_percent": {"V 3d": 73, "O 2p": 20, "F 2p": 2, "Cr 3d": 1, "P 3p": 1, "the rest": 2}, "shares_within_0.3_eV_of_the_conduction_band_bottom_percent": {"V 3d": 83, "O 2p": 11, "P 3p": 2, "Cr 3d": 2, "the rest": 2}, "shares_of_the_highest_filled_state_percent": {"V 3d": 71, "O 2p": 25, "F 2p": 2, "P 3p": 1, "the rest": 2}, "shares_of_the_lowest_empty_state_percent": {"V 3d": 87, "O 2p": 7, "P 3p": 3, "the rest": 3}}, "ground_state": {"method": "r²SCAN+U", "program": "our DFT code", "energy_above_hull_meV_per_atom": 39, "magnetic_order": "antiferromagnetic"}, "notes_on_the_results": {"notes": ["The remaining notes are on the crystal's structure and ground state.", "The electrons with a U may settle in several states, and this is the lowest that a search found in this cell."]}, "run_times": {"this_property": ["Our DFT code, r²SCAN+U single point with density of states (30 atoms, 72 k-points, 648-point k-mesh for the density of states, spin-polarised): 5.7 min on 16 vCPUs (AMD EPYC)."]}}